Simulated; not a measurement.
{"formula": "NaLaNiWO6", "space_group": "P2_1/m", "property": "altermagnetism and spin splitting", "method": {"name": "r²SCAN+U (U = 2.4 eV on Ni and 3 eV on W)", "program": "dft", "known_error": "Its classing of a given order agreed with a second analysis for all 137 antiferromagnets in our tests, so it is as sure as the calculated order and structure."}, "notes": ["In the calculated order, spins are opposed in all of the Ni–Ni pairs at 5.48 Å and in none at 5.50 Å. The real crystal's pattern can be another.", "The values leave out spin–orbit coupling.", "The remaining notes are on the crystal's structure and ground state.", "In our tests on oxides of divalent Mn or Ni, the gap in r²SCAN with a U was mostly too narrow, by up to 1.8 eV.", "With spin–orbit coupling a gap in r²SCAN+U is usually too narrow, so it needn't be nearer the real one than the gap without.", "r²SCAN+U can choose the wrong magnetic order, or give one to a crystal that really has none."], "caution": "The crystal's structure or ground state is in some doubt; see the notes after the results.", "structure": {"cell": {"a": 5.529, "b": 5.503, "c": 7.837, "beta": 90.24}, "sites": [["Na", "2e", 0.2344, 0.25, 0.5], ["La", "2e", 0.2513, 0.25, -0.0014], ["Ni", "2e", 0.7476, 0.25, 0.7471], ["W", "2e", 0.7503, 0.25, 0.2707], ["O", "2e", 0.6661, 0.25, 0.4933], ["O", "2e", 0.8235, 0.25, 0.0069], ["O", "4f", 0.0148, 0.5058, 0.7192], ["O", "4f", 0.4914, 0.51, 0.7998]], "relaxed_in": "r²SCAN+U (U = 2.4 eV on Ni and 3 eV on W)", "starting_structure": "a calculated one from the Open Quantum Materials Database"}, "values": {"is_altermagnet": false, "largest_spin_moment_within_a_sphere_μB": 1.71}, "ground_state": {"method": "r²SCAN+U", "program": "dft", "energy_above_hull_meV_per_atom": 0, "magnetic_order": "antiferromagnetic"}, "notes_on_the_results": {"notes": ["It isn't an altermagnet, since a translation takes one spin's atoms to the other's, which makes the two spins' bands the same at every k-point. None of the orders that were searched is one.", "The remaining notes are on the crystal's structure and ground state.", "The ground state's band edges weren't searched for again with spin–orbit coupling, so its gap with that may be too wide."]}}